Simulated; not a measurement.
{"formula": "Li3YNp2Se6", "space_group": "C2/m", "property": "electric field gradients and quadrupole couplings", "method": {"name": "r²SCAN", "program": "dft", "known_error": "In our tests on 74 crystals, none a known magnet or with a U, 83 quadrupole couplings lay typically 10% from the measured ones, but small ones can be far off, and in four salts with nearly degenerate d orbitals Fe's Mössbauer splittings were mostly 1.6 to 3 times too large."}, "notes": ["The gradients are for atoms at rest. Vzz is the tensor's principal value of largest size. A coupling is the size of eQVzz/h, for the isotope's tabulated quadrupole moment Q (Stone, IAEA, INDC(NDS)-0833, 2021). A site's number counts its element's sites in the structure's order.", "Spin–orbit coupling is left out, which can move the gradients at and beside Np. In our tests it moved some heavy elements' by next to nothing, and Bi's in Bi₂Se₃ by over half.", "The gradients are those of the magnetic state, whose order, uneven filling of the orbitals or slight distortion can give a site a gradient or an asymmetry that the structure's symmetry forbids. Where it makes a site's atoms differ, the largest is given. An NQR line leaves out the hyperfine field of that order, which would split it.", "The remaining notes are on the crystal's structure and ground state.", "A partly filled 5f shell has several states in r²SCAN, and a calculation can end in one that is up to 0.1 eV per atom above the lowest, with another gap and another ranking of the magnetic orders.", "The ground state's moments on neptunium are the spins alone, without the orbital moments that spin–orbit coupling brings. The real moments on neptunium, and their order, may be quite different, or they may vanish.", "r²SCAN puts the filled 5f levels of neptunium too high and the empty ones too low, so the real gap may be much wider than r²SCAN's.", "With spin–orbit coupling a gap in r²SCAN is usually too narrow, so it needn't be nearer the real one than the gap without.", "r²SCAN can choose the wrong magnetic order, or give one to a crystal that really has none."], "caution": "Some of these results are doubtful; see the notes after them.", "values": {"sites": {"Li1": {"Vzz_1e21_V_per_m2": 0.029, "asymmetry": 0.09, "Vzz_axis": "at 79° to its shortest bond (to Se)", "isotope": "7Li", "quadrupole_coupling_size_MHz": 0.028, "highest_NQR_line_MHz": 0.014}, "Li2": {"Vzz_1e21_V_per_m2": 0.017, "asymmetry": 0.81, "Vzz_axis": "at 48° to its shortest bond (to Se)", "isotope": "7Li", "quadrupole_coupling_size_MHz": 0.017, "highest_NQR_line_MHz": 0.009}, "Y": {"Vzz_1e21_V_per_m2": 0.58, "asymmetry": 0.23}, "Np": {"Vzz_1e21_V_per_m2": null}, "Se1": {"Vzz_1e21_V_per_m2": 1.13, "asymmetry": 0.7}, "Se2": {"Vzz_1e21_V_per_m2": 1.23, "asymmetry": 0.79}}}, "structure": {"cell": {"a": 7.191, "b": 12.459, "c": 6.91, "beta": 110.24}, "sites": [["Li", "2a", 0, 0, 0], ["Li", "4g", 0, 0.3364, 0], ["Y", "2d", 0, 0.5, 0.5], ["Np", "4h", 0, 0.167, 0.5], ["Se", "4i", 0.2578, 0, 0.7536], ["Se", "8j", 0.2519, 0.1631, 0.2449]], "relaxed_in": "r²SCAN", "starting_structure": "a calculated one from the Alexandria database"}, "ground_state": {"method": "r²SCAN", "program": "dft", "energy_above_hull_meV_per_atom": 11, "magnetic_order": "ferromagnetic"}, "notes_on_the_results": {"notes": ["In 10²¹ V/m², Vzz comes out as +9.63 (asymmetry 0.02) at Np. That isn't given as a value, since the f shell may be partly filled, and this calculation can't be relied on for which of its orbitals are filled.", "Where the asymmetry is near 1, Vzz's sign and axis say little.", "The remaining notes are on the crystal's structure and ground state.", "The gap depends on the magnetic order: on the k-points of the final runs in r²SCAN, an order with opposed spins at +1.2 meV per Np has a gap about 0.4 eV wider than the given order's."]}, "run_times": {"this_property": ["r²SCAN single point with electric field gradients (12 atoms, 180 k-points, spin-polarised): 39 s on 16 vCPUs (Intel Xeon)."]}}